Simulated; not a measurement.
{"formula": "Zr4In3Al", "space_group": "P4/mmm", "property": "plasma frequency and Fermi velocity", "method": {"name": "r²SCAN", "program": "The DFT code and BoltzTraP2 26.3.1", "known_error": "In our tests on 28 metals, its plasma frequencies missed the measured ones by 13% in the median and were mostly too high, most of all in the magnets Fe and FeSn, at 1.7 and 2.6 times the measured."}, "notes": ["BoltzTraP2 interpolated the bands from 330 irreducible k-points. The sums over the Fermi surface are at 300 K, without spin–orbit coupling. The plasma frequency is Drude's, unscreened. All electrons are taken to have one mean free path λ, which isn't calculated. Correlations that make electrons heavier are left out."], "structure": {"cell": {"a": 3.106, "c": 17.624}, "sites": [["Zr", "2g", 0, 0, 0.1264], ["Zr", "2g", 0, 0, 0.3867], ["In", "1c", 0.5, 0.5, 0], ["In", "2h", 0.5, 0.5, 0.2556], ["Al", "1d", 0.5, 0.5, 0.5]], "relaxed_in": "r²SCAN", "starting_structure": "a calculated one from the Alexandria database"}, "values": {"plasma_frequency_eV": 4.45, "rms_fermi_velocity_1e5_m_per_s": 5.29, "resistivity_times_mean_free_path_1e-16_ohm_m2": 14.1, "lowest_plasma_frequency_eV": 2.61, "highest_plasma_frequency_eV": 5.13, "resistivity_times_mean_free_path_along_best_axis_1e-16_ohm_m2": 10.6, "resistivity_times_mean_free_path_along_worst_axis_1e-16_ohm_m2": 42.7}, "ground_state": {"method": "r²SCAN", "program": "dft", "energy_above_hull_meV_per_atom": 13, "magnetic_order": "none"}, "notes_on_the_results": {"notes": ["The plasma frequency is 5.13 eV in the ab plane and 2.61 along c, with a root mean square of 4.45. On their own k-mesh, these sums have 0.58 states per eV and atom at the Fermi level.", "The resistivity times λ is 10.6 × 10⁻¹⁶ Ω m² in the ab plane and 42.7 along c, with a harmonic mean of 14.1."]}, "run_times": {"this_property": ["r²SCAN single point with band energies (8 atoms, 324 k-points, bands at 63 k-points): 14 s on 4 vCPUs (AMD EPYC).", "r²SCAN single point with band energies, 4 runs (8 atoms, 324 k-points): from 6 s (bands at 144 k-points) to 13 s (bands at 320 k-points) on 16 vCPUs (AMD EPYC), summing to 43 s.", "BoltzTraP2, band interpolation and Boltzmann transport, 3 runs (8 atoms, 6 bands): from 7 s (144 irreducible k-points) to 8 s (63 irreducible k-points) on 4 vCPUs (AMD EPYC), summing to 22 s.", "Together these used 14 vCPU-minutes."]}}